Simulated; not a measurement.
{"formula": "ZnAlCrS4", "space_group": "Imma", "property": "refractive index and optical absorption", "method": {"name": "r²SCAN by independent particles, moved to HSE06's gap, without excitons, local fields, phonons or spin–orbit coupling", "program": "dft", "known_error": "We have no test on magnets, and in our tests on 54 other crystals with direct gaps over 1.2 eV, it missed the refractive index measured below the gap by 3% on average."}, "notes": ["In a magnet one shift for all transitions is crude, and those within an ion's own shell, which colour many such crystals, are missing.", "HSE06 can open a false gap in a magnetic chalcogenide, pnictide or intermetallic compound of V, Cr, Fe, Co or Ni that is really a metal, or make a real gap far too wide: in one of our tests three times the measured one.", "The onsets share the error of HSE06's gap. In our tests on 44 magnetic insulators of 3d metals, HSE06 missed the measured gap, mostly an edge of absorption, by 0.7 eV on average, and was usually too wide.", "The remaining notes are on the crystal's structure and ground state.", "r²SCAN can choose the wrong magnetic order, or give one to a crystal that really has none."], "caution": "The crystal's structure or ground state is in some doubt; see the notes after the results.", "values": {"refractive_index_at_long_wavelengths": 2.57, "electronic_permittivity": 6.63, "refractive_index_at_589_nm": 2.75, "refractive_index_at_589_nm_by_polarisation": {"along a": 2.73, "along b": 2.78, "along c": 2.73}, "birefringence_at_long_wavelengths": 0.041, "birefringence_at_589_nm": 0.045, "abbe_number": null, "onset_of_direct_absorption_at_1_per_μm_eV": 2.9, "onset_above_band_gap_eV": 0.28, "onset_of_direct_absorption_at_10_per_μm_eV": 3.26, "direct_absorption_at_589_nm_per_μm": 0, "efficiency_of_an_ideal_solar_cell_0.5_μm_thick_by_direct_absorption_percent": 5.9}, "structure": {"cell": {"a": 7.068, "b": 7.078, "c": 10.013}, "sites": [["Zn", "4e", 0, 0.25, 0.6262], ["Al", "4c", 0.25, 0.25, 0.25], ["Cr", "4a", 0, 0, 0], ["S", "8h", 0, 0.0191, 0.2406], ["S", "8i", 0.2317, 0.25, 0.0099]], "relaxed_in": "r²SCAN", "starting_structure": "a calculated one from the Materials Project"}, "ground_state": {"method": "r²SCAN", "program": "dft", "energy_above_hull_meV_per_atom": 0, "magnetic_order": "antiferromagnetic"}, "notes_on_the_results": {"notes": ["Every transition is moved up by 0.77 eV, which makes the least direct gap 2.66 eV, as in HSE06. The band gap in HSE06 is 2.61 eV, and without phonons nothing is absorbed between the two.", "The transition across r²SCAN's least direct gap is weak: its Kane energy 2|p|²/m is 0.05 eV, as a mean over polarisations (0.00 along a, 0.14 along b and 0.00 along c). The first transition at that point whose mean Kane energy is 1 eV or more lies 0.97 eV higher.", "Some polarisation reaches 1 per μm at 2.82 eV, and at 2.96 eV all of them do, a spread of 0.14 eV. By axis, it is first reached at 2.94 eV along a, 2.96 eV along b and 2.82 eV along c.", "Up to 10 eV, the mean ε₂, smoothed, has peaks of 7.3 at 4.7 eV, 7.3 at 5.5 eV and 7.5 at 8.5 eV.", "The mean index rises by 0.1651 from 656 to 486 nm, for an Abbe number of 10.6, which doesn't count, since the crystal absorbs at or near those wavelengths.", "Sunlight (AM1.5G) offers 4.9 mA/cm² above the band gap of 2.61 eV, of which a film 500 nm thick on a mirror, with no reflection at its front, absorbs 2.8 by direct transitions. With only the radiative loss of a perfect absorber with that gap, a film's efficiency would be 5.9%.", "The remaining notes are on the crystal's structure and ground state.", "Without a U, the gap in r²SCAN of a compound with moments on an open d shell can be several times too narrow."]}, "run_times": {"this_property": ["HSE06 single point with band energies (28 atoms, 18 k-points, bands at 6 k-points, spin-polarised): 61 s on 16 vCPUs (AMD EPYC).", "r²SCAN single point with independent-particle optics, 2 runs (28 atoms, 72 k-points, spin-polarised): 52 s (1 k-point for the optics, 63 empty bands) and 18 min (119 empty bands) on 16 vCPUs (AMD EPYC).", "Together these used 5.3 vCPU-hours."]}}